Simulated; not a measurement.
{"formula": "NaZn(SO4)F", "space_group": "C2/c", "property": "electronic permittivity and Born charges", "method": {"name": "HSE06 perturbation theory, with the ions held, on the structure from r²SCAN", "program": "dft", "known_error": "In our tests of HSE06 on 19 crystals without moments, the electronic permittivity was typically 2% from the measured one, and at worst 35% too low."}, "notes": ["The indices and the reflectance, at normal incidence, hold well below the gap and above the vibrations, and the polarisability is by Clausius and Mossotti's relation. A single permittivity is a mean over directions, and the single index and the reflectance follow from the mean electronic permittivity. The principal indices are listed lowest first, and the birefringence is their spread.", "Tensors have x along a and y in the plane of a and b, and a Born tensor is that of the atom at its site's listed position, with a row for each direction of the field. An element's sites are numbered in the structure's order.", "The structure's stability wasn't tested in HSE06.", "The remaining notes are on the crystal's structure and ground state.", "The gap in r²SCAN is typically 20 to 30% too narrow, by our tests."], "structure": {"cell": {"a": 6.638, "b": 8.617, "c": 7.083, "beta": 114.08}, "sites": [["Na", "4e", 0, 0.3356, 0.25], ["Zn", "4a", 0, 0, 0], ["S", "4e", 0, 0.6799, 0.25], ["O", "8f", 0.1067, 0.2216, 0.6446], ["O", "8f", 0.1654, 0.4218, 0.9054], ["F", "4e", 0, 0.0852, 0.25]], "relaxed_in": "r²SCAN", "starting_structure": "a calculated one from the Materials Project"}, "values": {"electronic_permittivity": 2.45, "refractive_index": 1.56, "principal_refractive_indices": [1.544, 1.572, 1.575], "birefringence": 0.031, "reflectance_below_the_gap": 0.048, "electronic_polarisability_Å3_per_formula_unit": 7.18, "electronic_permittivity_tensor": [[2.41, 0, 0.04], [0, 2.48, 0], [0.04, 0, 2.45]], "born_charges_e": [{"site": "Na", "mean": 1.15, "tensor": [[1.19, 0, -0.05], [0, 1.18, 0], [-0.1, 0, 1.07]]}, {"site": "Zn", "mean": 2.45, "tensor": [[2.33, 0.42, -0.1], [0.41, 2.53, -0.13], [0.25, -0.06, 2.5]]}, {"site": "S", "mean": 3.57, "tensor": [[3.39, 0, 0.54], [0, 3.68, 0], [-0.15, 0, 3.64]]}, {"site": "O1", "mean": -1.5, "tensor": [[-1.47, 0.47, 0.28], [0.53, -1.69, -0.5], [0.37, -0.49, -1.35]]}, {"site": "O2", "mean": -1.52, "tensor": [[-1.49, -0.51, -0.65], [-0.43, -1.51, -0.52], [-0.49, -0.52, -1.55]]}, {"site": "F", "mean": -1.13, "tensor": [[-0.98, 0, 0.35], [0, -0.99, 0], [0.24, 0, -1.42]]}]}, "ground_state": {"method": "r²SCAN", "program": "dft", "energy_above_hull_meV_per_atom": 0, "magnetic_order": "none"}, "run_times": {"this_property": ["HSE06 single point (16 atoms, 16 k-points): 6 s on 16 vCPUs (AMD EPYC).", "HSE06 DFPT permittivity and Born charges with their ground state (16 atoms, 16 k-points, further k-points of its own for the field's response): 79 s on 16 vCPUs (Intel Xeon).", "Together these used 23 vCPU-minutes."]}}